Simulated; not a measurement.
{"material": "amorphous Si₀.₈La₀.₂O₁.₉ on GaN", "family": "amorphous insulators on GaN and silicon carbide", "design": {"channel": "GaN", "host": "Si", "guest": "La", "share": 0.2, "nitrogen": 0}, "what": "one periodic stack of amorphous Si₀.₈La₀.₂O₁.₉ and GaN(0001), with two interfaces", "formula": "Ga120La8H18N120O85Si32", "method": "Quenched from the melt with the learned potential PET-MAD, and partly relaxed in r²SCAN with the channel's inner planes held. The barriers use this stack's line-up, HSE06 edges for the channel, and dielectric-dependent PBE0 edges for the vibrating glass. The channel is two mirrored halves, whose backs are capped with hydrogen and face each other across a gap.", "check_against_measurements": {"summary": "Barriers for holes were compared with 18 photoemission values from three groups, mostly of simple oxides on GaN. A change of insulator within one group's values was 0.63 eV off, against 1.03 eV for predicting no change, but among the metal oxides alone it was hardly better than predicting no change. Barriers for electrons failed the same check (1.6 eV off, no better than no change), and oxynitrides, the interface's own dipole and the other properties are unchecked.", "properties": {"barrier for holes": {"bar": "missed, with an error in a change of 0.63 eV, where 0.5 was allowed and predicting no change gives 1.03", "least_change_taken_as_resolved": "0.65 eV"}}, "failed": {"barrier for electrons": "an error in a change of 1.63 eV, against a bar of 0.50 and 1.60 for predicting no change"}}, "known_limit": "Against 12 measured cases on GaN and SiC, ten of this method's conduction edges were within about 0.8 eV, as often high as low. MgO's was about 3 eV too low, and that of an oxide of Al and Ti 1.5 eV too high. So a change in the barrier for electrons between insulators was no better than predicting none.", "caveats": ["By our own rule, a cell is partly crystallised if its cations' strongest Bragg peak is over half a perfect crystal's. Glassy ones have 0.15 to 0.4 of it, and some lie between.", "The hybrid's gaps of these glasses can miss those of real films by about 2 eV either way. Silica's is 9.9 eV against a measured 8.9 (Afanas'ev and Stesmans, 2000), and MgO's barriers on GaN are 2.3 eV for holes and 0.1 for electrons, against a measured 1.2 and 2.8 (Supardan and colleagues, 2019)."], "against_photoemission": "This very pair wasn't compared. In the check's SiO₂ on GaN, the barrier for holes is within 0.1 eV of the median of 2 series of measurements (whose values span 1.2 eV). This design may miss by another amount.", "quench_ps": 13.8, "partly_crystallised": false, "strongest_bragg_peak_of_the_cations": 0.173, "barriers_ev": {"electrons": 3.56, "holes": 1.455}, "r2scan_gap_at_one_k_point_ev": 1.785, "largest_force_left_ev_angstrom": 0.548, "structure_from_learned_potential": {"lattice_angstrom": [[9.567, 5.524, 0.0], [-9.567, 5.524, 0.0], [0.0, 0.0, 47.929]], "sites_fractional": [["Ga", 0.0001, 0.4986, 0.5873], ["Ga", 0.1718, 0.84, 0.5881], ["Ga", 0.001, 0.0045, 0.5819], ["Ga", 0.1661, 0.3378, 0.5812], ["Ga", 0.3341, 0.6728, 0.5804], ["Ga", 0.3362, 0.1722, 0.5834], ["Ga", 0.5056, 0.5086, 0.5867], ["Ga", 0.671, 0.8393, 0.5848], ["Ga", 0.5042, 0.0149, 0.5898], ["Ga", 0.6725, 0.3407, 0.5849], ["Ga", 0.8348, 0.6721, 0.587], ["Ga", 0.8318, 0.1683, 0.5863], ["N", 0.1652, 0.668, 0.5728], ["N", 0.3386, 0.0059, 0.5726], ["N", 0.1702, 0.1731, 0.5698], ["N", 0.3367, 0.506, 0.5723], ["N", 0.5016, 0.8428, 0.5747], ["N", 0.5039, 0.3418, 0.5728], ["N", 0.6691, 0.672, 0.5712], ["N", 0.833, 0.0047, 0.5712], ["N", 0.6678, 0.1699, 0.5717], ["N", 0.8407, 0.5091, 0.5728], ["N", 0.0036, 0.8365, 0.5729], ["N", 0.9971, 0.333, 0.5714], ["Ga", 0.1644, 0.6666, 0.5314], ["Ga", 0.3346, 0.0002, 0.5319], ["Ga", 0.1674, 0.1669, 0.5299], ["Ga", 0.3349, 0.5004, 0.5305], ["Ga", 0.5019, 0.837, 0.5315], ["Ga", 0.5011, 0.3347, 0.5315], ["Ga", 0.6676, 0.6672, 0.5312], ["Ga", 0.8331, 0.0012, 0.5308], ["Ga", 0.6664, 0.1665, 0.5316], ["Ga", 0.8346, 0.5016, 0.5319], ["Ga", 0.0004, 0.8325, 0.5318], ["Ga", 0.9979, 0.3328, 0.5309], ["N", 0.0, 0.5, 0.5179], ["N", 0.1667, 0.8333, 0.5179], ["N", 0.0, 0.0, 0.5179], ["N", 0.1667, 0.3333, 0.5179], ["N", 0.3333, 0.6667, 0.5179], ["N", 0.3333, 0.1667, 0.5179], ["N", 0.5, 0.5, 0.5179], ["N", 0.6667, 0.8333, 0.5179], ["N", 0.5, 0.0, 0.5179], ["N", 0.6667, 0.3333, 0.5179], ["N", 0.8333, 0.6667, 0.5179], ["N", 0.8333, 0.1667, 0.5179], ["Ga", 0.0, 0.5, 0.477], ["Ga", 0.1667, 0.8333, 0.477], ["Ga", 0.0, 0.0, 0.477], ["Ga", 0.1667, 0.3333, 0.477], ["Ga", 0.3333, 0.6667, 0.477], ["Ga", 0.3333, 0.1667, 0.477], ["Ga", 0.5, 0.5, 0.477], ["Ga", 0.6667, 0.8333, 0.477], ["Ga", 0.5, 0.0, 0.477], ["Ga", 0.6667, 0.3333, 0.477], ["Ga", 0.8333, 0.6667, 0.477], ["Ga", 0.8333, 0.1667, 0.477], ["N", 0.1667, 0.6667, 0.4637], ["N", 0.3333, 1.0, 0.4637], ["N", 0.1667, 0.1667, 0.4637], ["N", 0.3333, 0.5, 0.4637], ["N", 0.5, 0.8333, 0.4637], ["N", 0.5, 0.3333, 0.4637], ["N", 0.6667, 0.6667, 0.4637], ["N", 0.8333, 1.0, 0.4637], ["N", 0.6667, 0.1667, 0.4637], ["N", 0.8333, 0.5, 0.4637], ["N", 0.0, 0.8333, 0.4637], ["N", 1.0, 0.3333, 0.4637], ["Ga", 0.1667, 0.6667, 0.4228], ["Ga", 0.3333, 1.0, 0.4228], ["Ga", 0.1667, 0.1667, 0.4228], ["Ga", 0.3333, 0.5, 0.4228], ["Ga", 0.5, 0.8333, 0.4228], ["Ga", 0.5, 0.3333, 0.4228], ["Ga", 0.6667, 0.6667, 0.4228], ["Ga", 0.8333, 1.0, 0.4228], ["Ga", 0.6667, 0.1667, 0.4228], ["Ga", 0.8333, 0.5, 0.4228], ["Ga", 0.0, 0.8333, 0.4228], ["Ga", 1.0, 0.3333, 0.4228], ["N", 0.0, 0.5, 0.4095], ["N", 0.1667, 0.8333, 0.4095], ["N", 0.0, 0.0, 0.4095], ["N", 0.1667, 0.3333, 0.4095], ["N", 0.3333, 0.6667, 0.4095], ["N", 0.3333, 0.1667, 0.4095], ["N", 0.5, 0.5, 0.4095], ["N", 0.6667, 0.8333, 0.4095], ["N", 0.5, 0.0, 0.4095], ["N", 0.6667, 0.3333, 0.4095], ["N", 0.8333, 0.6667, 0.4095], ["N", 0.8333, 0.1667, 0.4095], ["Ga", 0.0, 0.5, 0.3687], ["Ga", 0.1667, 0.8333, 0.3687], ["Ga", 0.0, 0.0, 0.3687], ["Ga", 0.1667, 0.3333, 0.3687], ["Ga", 0.3333, 0.6667, 0.3687], ["Ga", 0.3333, 0.1667, 0.3687], ["Ga", 0.5, 0.5, 0.3687], ["Ga", 0.6667, 0.8333, 0.3687], ["Ga", 0.5, 0.0, 0.3687], ["Ga", 0.6667, 0.3333, 0.3687], ["Ga", 0.8333, 0.6667, 0.3687], ["Ga", 0.8333, 0.1667, 0.3687], ["N", 0.1667, 0.6667, 0.3553], ["N", 0.3333, 1.0, 0.3553], ["N", 0.1667, 0.1667, 0.3553], ["N", 0.3333, 0.5, 0.3553], ["N", 0.5, 0.8333, 0.3553], ["N", 0.5, 0.3333, 0.3553], ["N", 0.6667, 0.6667, 0.3553], ["N", 0.8333, 1.0, 0.3553], ["N", 0.6667, 0.1667, 0.3553], ["N", 0.8333, 0.5, 0.3553], ["N", 0.0, 0.8333, 0.3553], ["N", 1.0, 0.3333, 0.3553], ["H", 0.3333, 1.0, 0.334], ["H", 0.1667, 0.1667, 0.334], ["H", 0.3333, 0.5, 0.334], ["H", 0.5, 0.8333, 0.334], ["H", 0.6667, 0.6667, 0.334], ["H", 0.6667, 0.1667, 0.334], ["H", 0.8333, 0.5, 0.334], ["H", 0.0, 0.8333, 0.334], ["H", 1.0, 0.3333, 0.334], ["Ga", 0.0011, 0.497, 0.9993], ["Ga", 0.1691, 0.8295, 0.0064], ["Ga", 0.0001, 0.0044, 0.9999], ["Ga", 0.1675, 0.331, 0.0016], ["Ga", 0.3338, 0.665, 0.9991], ["Ga", 0.335, 0.166, 0.9997], ["Ga", 0.499, 0.4902, 0.9973], ["Ga", 0.6641, 0.8275, 0.9999], ["Ga", 0.5044, 0.9985, 0.9987], ["Ga", 0.667, 0.3268, 0.001], ["Ga", 0.8313, 0.6627, 0.0059], ["Ga", 0.8331, 0.1634, 0.0021], ["N", 0.1661, 0.6629, 0.0147], ["N", 0.3354, 0.9974, 0.0126], ["N", 0.1675, 0.1627, 0.0142], ["N", 0.3373, 0.4995, 0.0125], ["N", 0.4991, 0.8307, 0.0129], ["N", 0.5026, 0.3293, 0.014], ["N", 0.6636, 0.6591, 0.0133], ["N", 0.8301, 0.9944, 0.014], ["N", 0.6669, 0.1612, 0.0151], ["N", 0.8352, 0.4985, 0.0133], ["N", 0.0005, 0.8331, 0.0119], ["N", 0.9983, 0.3312, 0.0139], ["Ga", 0.167, 0.6645, 0.0551], ["Ga", 0.3363, 0.0021, 0.0544], ["Ga", 0.1673, 0.1665, 0.0544], ["Ga", 0.3347, 0.5004, 0.0535], ["Ga", 0.4996, 0.8334, 0.0536], ["Ga", 0.5006, 0.3335, 0.0541], ["Ga", 0.6639, 0.6651, 0.0545], ["Ga", 0.8322, 0.9992, 0.0544], ["Ga", 0.6665, 0.1656, 0.0548], ["Ga", 0.8336, 0.498, 0.0547], ["Ga", 0.0001, 0.8348, 0.0552], ["Ga", 0.9997, 0.333, 0.0544], ["N", 0.0, 0.5, 0.0675], ["N", 0.1667, 0.8333, 0.0675], ["N", 0.0, 0.0, 0.0675], ["N", 0.1667, 0.3333, 0.0675], ["N", 0.3333, 0.6667, 0.0675], ["N", 0.3333, 0.1667, 0.0675], ["N", 0.5, 0.5, 0.0675], ["N", 0.6667, 0.8333, 0.0675], ["N", 0.5, 0.0, 0.0675], ["N", 0.6667, 0.3333, 0.0675], ["N", 0.8333, 0.6667, 0.0675], ["N", 0.8333, 0.1667, 0.0675], ["Ga", 0.0, 0.5, 0.1084], ["Ga", 0.1667, 0.8333, 0.1084], ["Ga", 0.0, 0.0, 0.1084], ["Ga", 0.1667, 0.3333, 0.1084], ["Ga", 0.3333, 0.6667, 0.1084], ["Ga", 0.3333, 0.1667, 0.1084], ["Ga", 0.5, 0.5, 0.1084], ["Ga", 0.6667, 0.8333, 0.1084], ["Ga", 0.5, 0.0, 0.1084], ["Ga", 0.6667, 0.3333, 0.1084], ["Ga", 0.8333, 0.6667, 0.1084], ["Ga", 0.8333, 0.1667, 0.1084], ["N", 0.1667, 0.6667, 0.1217], ["N", 0.3333, 1.0, 0.1217], ["N", 0.1667, 0.1667, 0.1217], ["N", 0.3333, 0.5, 0.1217], ["N", 0.5, 0.8333, 0.1217], ["N", 0.5, 0.3333, 0.1217], ["N", 0.6667, 0.6667, 0.1217], ["N", 0.8333, 1.0, 0.1217], ["N", 0.6667, 0.1667, 0.1217], ["N", 0.8333, 0.5, 0.1217], ["N", 0.0, 0.8333, 0.1217], ["N", 1.0, 0.3333, 0.1217], ["Ga", 0.1667, 0.6667, 0.1626], ["Ga", 0.3333, 1.0, 0.1626], ["Ga", 0.1667, 0.1667, 0.1626], ["Ga", 0.3333, 0.5, 0.1626], ["Ga", 0.5, 0.8333, 0.1626], ["Ga", 0.5, 0.3333, 0.1626], ["Ga", 0.6667, 0.6667, 0.1626], ["Ga", 0.8333, 1.0, 0.1626], ["Ga", 0.6667, 0.1667, 0.1626], ["Ga", 0.8333, 0.5, 0.1626], ["Ga", 0.0, 0.8333, 0.1626], ["Ga", 1.0, 0.3333, 0.1626], ["N", 0.0, 0.5, 0.1759], ["N", 0.1667, 0.8333, 0.1759], ["N", 0.0, 0.0, 0.1759], ["N", 0.1667, 0.3333, 0.1759], ["N", 0.3333, 0.6667, 0.1759], ["N", 0.3333, 0.1667, 0.1759], ["N", 0.5, 0.5, 0.1759], ["N", 0.6667, 0.8333, 0.1759], ["N", 0.5, 0.0, 0.1759], ["N", 0.6667, 0.3333, 0.1759], ["N", 0.8333, 0.6667, 0.1759], ["N", 0.8333, 0.1667, 0.1759], ["Ga", 0.0, 0.5, 0.2168], ["Ga", 0.1667, 0.8333, 0.2168], ["Ga", 0.0, 0.0, 0.2168], ["Ga", 0.1667, 0.3333, 0.2168], ["Ga", 0.3333, 0.6667, 0.2168], ["Ga", 0.3333, 0.1667, 0.2168], ["Ga", 0.5, 0.5, 0.2168], ["Ga", 0.6667, 0.8333, 0.2168], ["Ga", 0.5, 0.0, 0.2168], ["Ga", 0.6667, 0.3333, 0.2168], ["Ga", 0.8333, 0.6667, 0.2168], ["Ga", 0.8333, 0.1667, 0.2168], ["N", 0.1667, 0.6667, 0.2301], ["N", 0.3333, 1.0, 0.2301], ["N", 0.1667, 0.1667, 0.2301], ["N", 0.3333, 0.5, 0.2301], ["N", 0.5, 0.8333, 0.2301], ["N", 0.5, 0.3333, 0.2301], ["N", 0.6667, 0.6667, 0.2301], ["N", 0.8333, 1.0, 0.2301], ["N", 0.6667, 0.1667, 0.2301], ["N", 0.8333, 0.5, 0.2301], ["N", 0.0, 0.8333, 0.2301], ["N", 1.0, 0.3333, 0.2301], ["H", 0.3333, 1.0, 0.2514], ["H", 0.1667, 0.1667, 0.2514], ["H", 0.3333, 0.5, 0.2514], ["H", 0.5, 0.8333, 0.2514], ["H", 0.6667, 0.6667, 0.2514], ["H", 0.6667, 0.1667, 0.2514], ["H", 0.8333, 0.5, 0.2514], ["H", 0.0, 0.8333, 0.2514], ["H", 1.0, 0.3333, 0.2514], ["O", 0.1377, 0.311, 0.8756], ["O", 0.6402, 0.7786, 0.9637], ["O", 0.4231, 0.3281, 0.7393], ["O", 0.259, 0.57, 0.6482], ["Si", 0.2711, 0.4068, 0.8557], ["O", 0.4345, 0.5594, 0.7519], ["Si", 0.1123, 0.4229, 0.6429], ["Si", 0.764, 0.3096, 0.7008], ["O", 0.4929, 0.4233, 0.7918], ["O", 0.4968, 0.4472, 0.9606], ["O", 0.3067, 0.6766, 0.9624], ["O", 0.7034, 0.3413, 0.6218], ["O", 0.4234, 0.5042, 0.8713], ["O", 0.961, 0.0277, 0.7087], ["Si", 0.7321, 0.8751, 0.8367], ["O", 0.0286, 0.5591, 0.8246], ["Si", 0.1643, 0.1808, 0.631], ["Si", 0.0516, 0.9432, 0.7093], ["O", 0.4699, 0.0604, 0.6893], ["O", 0.1444, 0.1468, 0.6632], ["O", 0.1377, 0.3055, 0.9653], ["O", 0.6304, 0.3235, 0.7137], ["O", 0.95, 0.2878, 0.8285], ["Si", 0.8008, 0.6172, 0.9034], ["Si", 0.6804, 0.1682, 0.95], ["O", 0.9045, 0.946, 0.7822], ["O", 0.6195, 0.779, 0.8605], ["Si", 0.6882, 0.7775, 0.9325], ["La", 0.7761, 0.0263, 0.7412], ["Si", 0.8347, 0.7827, 0.7888], ["O", 0.6775, 0.98, 0.6846], ["O", 0.9098, 0.4587, 0.7042], ["O", 0.5232, 0.5542, 0.6242], ["Si", 0.6919, 0.2055, 0.6365], ["O", 0.4043, 0.3084, 0.6859], ["O", 0.7847, 0.7026, 0.9299], ["Si", 0.5817, 0.6607, 0.6967], ["O", 0.2914, 0.3082, 0.9234], ["O", 0.6749, 0.7215, 0.6686], ["La", 0.5581, 0.3093, 0.8217], ["Si", 0.1325, 0.5808, 0.8497], ["O", 0.5433, 0.0319, 0.9614], ["O", 0.4054, 0.1279, 0.7879], ["O", 0.0186, 0.4614, 0.6238], ["O", 0.0279, 0.5247, 0.9625], ["O", 0.5092, 0.2825, 0.9192], ["O", 0.0042, 0.1907, 0.9216], ["O", 0.6315, 0.7677, 0.7236], ["La", 0.9071, 0.219, 0.8732], ["O", 0.7703, 0.7666, 0.8204], ["O", 0.5581, 0.6948, 0.9113], ["O", 0.302, 0.1777, 0.6213], ["O", 0.2063, 0.8513, 0.6244], ["Si", 0.5759, 0.7043, 0.7555], ["O", 0.967, 0.0042, 0.9629], ["La", 0.0757, 0.1188, 0.8126], ["O", 0.0283, 0.4278, 0.7822], ["Si", 0.0614, 0.537, 0.719], ["Si", 0.5463, 0.9302, 0.7941], ["O", 0.7825, 0.9442, 0.9227], ["O", 0.017, 0.0538, 0.619], ["O", 0.7708, 0.4623, 0.9109], ["Si", 0.5183, 0.3758, 0.7094], ["O", 0.8741, 0.0109, 0.8479], ["O", 0.0415, 0.877, 0.6793], ["O", 0.9823, 0.1872, 0.7623], ["Si", 0.5215, 0.9472, 0.6923], ["O", 0.1087, 0.4267, 0.7322], ["O", 0.3924, 0.8995, 0.8056], ["O", 0.9427, 0.7232, 0.7839], ["O", 0.7665, 0.2037, 0.7229], ["O", 0.1563, 0.6947, 0.9211], ["O", 0.2304, 0.3466, 0.7718], ["O", 0.2423, 0.5306, 0.8429], ["O", 0.6291, 0.2782, 0.8692], ["O", 0.1829, 0.9801, 0.818], ["O", 0.0598, 0.332, 0.6706], ["O", 0.1864, 0.6269, 0.6973], ["O", 0.701, 0.6895, 0.7687], ["Si", 0.9334, 0.4036, 0.8101], ["O", 0.9608, 0.7039, 0.8925], ["Si", 0.3997, 0.4117, 0.7662], ["O", 0.7755, 0.3697, 0.8075], ["O", 0.3435, 0.1689, 0.9624], ["Si", 0.2914, 0.9693, 0.7977], ["La", 0.8623, 0.0024, 0.6605], ["O", 0.6905, 0.8362, 0.6232], ["Si", 0.8978, 0.0664, 0.9425], ["O", 0.1923, 0.7346, 0.865], ["La", 0.1909, 0.2667, 0.7039], ["Si", 0.645, 0.306, 0.9018], ["Si", 0.3152, 0.6536, 0.6772], ["Si", 0.5657, 0.6424, 0.8798], ["O", 0.7128, 0.3104, 0.9654], ["O", 0.5458, 0.8069, 0.7741], ["O", 0.6455, 0.9366, 0.8197], ["O", 0.617, 0.065, 0.7743], ["Si", 0.082, 0.6635, 0.8911], ["O", 0.5365, 0.07, 0.6278], ["O", 0.6892, 0.6017, 0.8798], ["O", 0.1688, 0.3298, 0.6219], ["O", 0.4081, 0.8184, 0.672], ["O", 0.6962, 0.1975, 0.9165], ["O", 0.175, 0.4721, 0.9244], ["Si", 0.0848, 0.35, 0.7628], ["La", 0.2743, 0.9946, 0.6599], ["Si", 0.1685, 0.5906, 0.9436], ["O", 0.0277, 0.5026, 0.8781], ["O", 0.805, 0.6774, 0.6247], ["Si", 0.1597, 0.3233, 0.9321], ["O", 0.2135, 0.0608, 0.7165], ["O", 0.8146, 0.1378, 0.9608], ["Si", 0.4133, 0.3041, 0.942], ["O", 0.0622, 0.6373, 0.7438], ["O", 0.4991, 0.9153, 0.7255], ["O", 0.9935, 0.8286, 0.7345], ["O", 0.7327, 0.2537, 0.6691], ["O", 0.2818, 0.3036, 0.8336], ["La", 0.4552, 0.087, 0.7401], ["O", 0.6113, 0.5423, 0.7083], ["Si", 0.0522, 0.7659, 0.7578], ["O", 0.415, 0.5995, 0.6916], ["O", 0.8058, 0.1582, 0.6253], ["O", 0.2106, 0.8818, 0.7684], ["Si", 0.6692, 0.6851, 0.6344]]}, "structure_after_r2scan": {"lattice_angstrom": [[9.567, 5.524, 0.0], [-9.567, 5.524, 0.0], [0.0, 0.0, 47.929]], "sites_fractional": [["Ga", 0.999, 0.4966, 0.5873], ["Ga", 0.1685, 0.837, 0.5875], ["Ga", 0.9989, 0.003, 0.5827], ["Ga", 0.1646, 0.3359, 0.5817], ["Ga", 0.3331, 0.6713, 0.5808], ["Ga", 0.3346, 0.1701, 0.5836], ["Ga", 0.5043, 0.5081, 0.5869], ["Ga", 0.6705, 0.8375, 0.5857], ["Ga", 0.5021, 0.0122, 0.5889], ["Ga", 0.6703, 0.3388, 0.5848], ["Ga", 0.8318, 0.6696, 0.5876], ["Ga", 0.8292, 0.1666, 0.5859], ["N", 0.164, 0.6658, 0.5725], ["N", 0.3361, 0.0038, 0.5723], ["N", 0.1682, 0.1713, 0.57], ["N", 0.3348, 0.5042, 0.5723], ["N", 0.5012, 0.8407, 0.5744], ["N", 0.5019, 0.3405, 0.5728], ["N", 0.6677, 0.6709, 0.5712], ["N", 0.8317, 0.0032, 0.5713], ["N", 0.6662, 0.169, 0.5711], ["N", 0.8394, 0.5075, 0.573], ["N", 0.0001, 0.8348, 0.5729], ["N", 0.9962, 0.3313, 0.5714], ["Ga", 0.1644, 0.6663, 0.5314], ["Ga", 0.3343, 0.0001, 0.5319], ["Ga", 0.167, 0.1667, 0.5301], ["Ga", 0.3347, 0.5002, 0.5308], ["Ga", 0.502, 0.8367, 0.5318], ["Ga", 0.5008, 0.3347, 0.5317], ["Ga", 0.6676, 0.6672, 0.5315], ["Ga", 0.8329, 0.0009, 0.5311], ["Ga", 0.6663, 0.1665, 0.5314], ["Ga", 0.8346, 0.5017, 0.5321], ["Ga", 0.9995, 0.8323, 0.532], ["Ga", 0.9979, 0.3326, 0.5311], ["N", 0.0, 0.5, 0.5179], ["N", 0.1667, 0.8333, 0.5179], ["N", 0.0, 0.0, 0.5179], ["N", 0.1667, 0.3333, 0.5179], ["N", 0.3333, 0.6667, 0.5179], ["N", 0.3333, 0.1667, 0.5179], ["N", 0.5, 0.5, 0.5179], ["N", 0.6667, 0.8333, 0.5179], ["N", 0.5, 0.0, 0.5179], ["N", 0.6667, 0.3333, 0.5179], ["N", 0.8333, 0.6667, 0.5179], ["N", 0.8333, 0.1667, 0.5179], ["Ga", 0.0, 0.5, 0.477], ["Ga", 0.1667, 0.8333, 0.477], ["Ga", 0.0, 0.0, 0.477], ["Ga", 0.1667, 0.3333, 0.477], ["Ga", 0.3333, 0.6667, 0.477], ["Ga", 0.3333, 0.1667, 0.477], ["Ga", 0.5, 0.5, 0.477], ["Ga", 0.6667, 0.8333, 0.477], ["Ga", 0.5, 0.0, 0.477], ["Ga", 0.6667, 0.3333, 0.477], ["Ga", 0.8333, 0.6667, 0.477], ["Ga", 0.8333, 0.1667, 0.477], ["N", 0.1667, 0.6667, 0.4637], ["N", 0.3333, 1.0, 0.4637], ["N", 0.1667, 0.1667, 0.4637], ["N", 0.3333, 0.5, 0.4637], ["N", 0.5, 0.8333, 0.4637], ["N", 0.5, 0.3333, 0.4637], ["N", 0.6667, 0.6667, 0.4637], ["N", 0.8333, 1.0, 0.4637], ["N", 0.6667, 0.1667, 0.4637], ["N", 0.8333, 0.5, 0.4637], ["N", 0.0, 0.8333, 0.4637], ["N", 1.0, 0.3333, 0.4637], ["Ga", 0.1667, 0.6667, 0.4228], ["Ga", 0.3333, 1.0, 0.4228], ["Ga", 0.1667, 0.1667, 0.4228], ["Ga", 0.3333, 0.5, 0.4228], ["Ga", 0.5, 0.8333, 0.4228], ["Ga", 0.5, 0.3333, 0.4228], ["Ga", 0.6667, 0.6667, 0.4228], ["Ga", 0.8333, 1.0, 0.4228], ["Ga", 0.6667, 0.1667, 0.4228], ["Ga", 0.8333, 0.5, 0.4228], ["Ga", 0.0, 0.8333, 0.4228], ["Ga", 1.0, 0.3333, 0.4228], ["N", 0.0, 0.5, 0.4095], ["N", 0.1667, 0.8333, 0.4095], ["N", 0.0, 0.0, 0.4095], ["N", 0.1667, 0.3333, 0.4095], ["N", 0.3333, 0.6667, 0.4095], ["N", 0.3333, 0.1667, 0.4095], ["N", 0.5, 0.5, 0.4095], ["N", 0.6667, 0.8333, 0.4095], ["N", 0.5, 0.0, 0.4095], ["N", 0.6667, 0.3333, 0.4095], ["N", 0.8333, 0.6667, 0.4095], ["N", 0.8333, 0.1667, 0.4095], ["Ga", 0.0, 0.5, 0.3687], ["Ga", 0.1667, 0.8333, 0.3687], ["Ga", 0.0, 0.0, 0.3687], ["Ga", 0.1667, 0.3333, 0.3687], ["Ga", 0.3333, 0.6667, 0.3687], ["Ga", 0.3333, 0.1667, 0.3687], ["Ga", 0.5, 0.5, 0.3687], ["Ga", 0.6667, 0.8333, 0.3687], ["Ga", 0.5, 0.0, 0.3687], ["Ga", 0.6667, 0.3333, 0.3687], ["Ga", 0.8333, 0.6667, 0.3687], ["Ga", 0.8333, 0.1667, 0.3687], ["N", 0.1667, 0.6667, 0.3553], ["N", 0.3333, 1.0, 0.3553], ["N", 0.1667, 0.1667, 0.3553], ["N", 0.3333, 0.5, 0.3553], ["N", 0.5, 0.8333, 0.3553], ["N", 0.5, 0.3333, 0.3553], ["N", 0.6667, 0.6667, 0.3553], ["N", 0.8333, 1.0, 0.3553], ["N", 0.6667, 0.1667, 0.3553], ["N", 0.8333, 0.5, 0.3553], ["N", 0.0, 0.8333, 0.3553], ["N", 1.0, 0.3333, 0.3553], ["H", 0.3333, 1.0, 0.334], ["H", 0.1667, 0.1667, 0.334], ["H", 0.3333, 0.5, 0.334], ["H", 0.5, 0.8333, 0.334], ["H", 0.6667, 0.6667, 0.334], ["H", 0.6667, 0.1667, 0.334], ["H", 0.8333, 0.5, 0.334], ["H", 0.0, 0.8333, 0.334], ["H", 1.0, 0.3333, 0.334], ["Ga", 0.0005, 0.4976, 0.9995], ["Ga", 0.169, 0.8285, 0.0055], ["Ga", 0.9993, 0.0048, 0.9991], ["Ga", 0.1658, 0.3308, 0.9968], ["Ga", 0.3339, 0.6666, 0.9992], ["Ga", 0.3342, 0.1664, 0.9984], ["Ga", 0.4976, 0.49, 0.996], ["Ga", 0.6625, 0.8273, 0.0002], ["Ga", 0.5028, 0.9978, 0.9989], ["Ga", 0.666, 0.3275, 0.0013], ["Ga", 0.8312, 0.6627, 0.0052], ["Ga", 0.8325, 0.1634, 0.0023], ["N", 0.1651, 0.6627, 0.0152], ["N", 0.3344, 0.9982, 0.0124], ["N", 0.1671, 0.1651, 0.0128], ["N", 0.3348, 0.498, 0.0112], ["N", 0.4986, 0.8315, 0.0135], ["N", 0.5008, 0.3296, 0.0136], ["N", 0.6628, 0.6583, 0.013], ["N", 0.8295, 0.9942, 0.014], ["N", 0.6665, 0.1615, 0.0152], ["N", 0.8343, 0.4984, 0.0136], ["N", 0.0006, 0.8339, 0.0117], ["N", 0.9997, 0.3311, 0.0131], ["Ga", 0.1669, 0.6648, 0.0551], ["Ga", 0.3359, 0.0023, 0.054], ["Ga", 0.1674, 0.1677, 0.0533], ["Ga", 0.3335, 0.4992, 0.0526], ["Ga", 0.4993, 0.8334, 0.0538], ["Ga", 0.4999, 0.3335, 0.0537], ["Ga", 0.6637, 0.6647, 0.0542], ["Ga", 0.8322, 0.9992, 0.0543], ["Ga", 0.6665, 0.1656, 0.0548], ["Ga", 0.8336, 0.4982, 0.0546], ["Ga", 0.0002, 0.835, 0.0548], ["Ga", 0.0009, 0.3331, 0.0537], ["N", 0.0, 0.5, 0.0675], ["N", 0.1667, 0.8333, 0.0675], ["N", 0.0, 0.0, 0.0675], ["N", 0.1667, 0.3333, 0.0675], ["N", 0.3333, 0.6667, 0.0675], ["N", 0.3333, 0.1667, 0.0675], ["N", 0.5, 0.5, 0.0675], ["N", 0.6667, 0.8333, 0.0675], ["N", 0.5, 0.0, 0.0675], ["N", 0.6667, 0.3333, 0.0675], ["N", 0.8333, 0.6667, 0.0675], ["N", 0.8333, 0.1667, 0.0675], ["Ga", 0.0, 0.5, 0.1084], ["Ga", 0.1667, 0.8333, 0.1084], ["Ga", 0.0, 0.0, 0.1084], ["Ga", 0.1667, 0.3333, 0.1084], ["Ga", 0.3333, 0.6667, 0.1084], ["Ga", 0.3333, 0.1667, 0.1084], ["Ga", 0.5, 0.5, 0.1084], ["Ga", 0.6667, 0.8333, 0.1084], ["Ga", 0.5, 0.0, 0.1084], ["Ga", 0.6667, 0.3333, 0.1084], ["Ga", 0.8333, 0.6667, 0.1084], ["Ga", 0.8333, 0.1667, 0.1084], ["N", 0.1667, 0.6667, 0.1217], ["N", 0.3333, 1.0, 0.1217], ["N", 0.1667, 0.1667, 0.1217], ["N", 0.3333, 0.5, 0.1217], ["N", 0.5, 0.8333, 0.1217], ["N", 0.5, 0.3333, 0.1217], ["N", 0.6667, 0.6667, 0.1217], ["N", 0.8333, 1.0, 0.1217], ["N", 0.6667, 0.1667, 0.1217], ["N", 0.8333, 0.5, 0.1217], ["N", 0.0, 0.8333, 0.1217], ["N", 1.0, 0.3333, 0.1217], ["Ga", 0.1667, 0.6667, 0.1626], ["Ga", 0.3333, 1.0, 0.1626], ["Ga", 0.1667, 0.1667, 0.1626], ["Ga", 0.3333, 0.5, 0.1626], ["Ga", 0.5, 0.8333, 0.1626], ["Ga", 0.5, 0.3333, 0.1626], ["Ga", 0.6667, 0.6667, 0.1626], ["Ga", 0.8333, 1.0, 0.1626], ["Ga", 0.6667, 0.1667, 0.1626], ["Ga", 0.8333, 0.5, 0.1626], ["Ga", 0.0, 0.8333, 0.1626], ["Ga", 1.0, 0.3333, 0.1626], ["N", 0.0, 0.5, 0.1759], ["N", 0.1667, 0.8333, 0.1759], ["N", 0.0, 0.0, 0.1759], ["N", 0.1667, 0.3333, 0.1759], ["N", 0.3333, 0.6667, 0.1759], ["N", 0.3333, 0.1667, 0.1759], ["N", 0.5, 0.5, 0.1759], ["N", 0.6667, 0.8333, 0.1759], ["N", 0.5, 0.0, 0.1759], ["N", 0.6667, 0.3333, 0.1759], ["N", 0.8333, 0.6667, 0.1759], ["N", 0.8333, 0.1667, 0.1759], ["Ga", 0.0, 0.5, 0.2168], ["Ga", 0.1667, 0.8333, 0.2168], ["Ga", 0.0, 0.0, 0.2168], ["Ga", 0.1667, 0.3333, 0.2168], ["Ga", 0.3333, 0.6667, 0.2168], ["Ga", 0.3333, 0.1667, 0.2168], ["Ga", 0.5, 0.5, 0.2168], ["Ga", 0.6667, 0.8333, 0.2168], ["Ga", 0.5, 0.0, 0.2168], ["Ga", 0.6667, 0.3333, 0.2168], ["Ga", 0.8333, 0.6667, 0.2168], ["Ga", 0.8333, 0.1667, 0.2168], ["N", 0.1667, 0.6667, 0.2301], ["N", 0.3333, 1.0, 0.2301], ["N", 0.1667, 0.1667, 0.2301], ["N", 0.3333, 0.5, 0.2301], ["N", 0.5, 0.8333, 0.2301], ["N", 0.5, 0.3333, 0.2301], ["N", 0.6667, 0.6667, 0.2301], ["N", 0.8333, 1.0, 0.2301], ["N", 0.6667, 0.1667, 0.2301], ["N", 0.8333, 0.5, 0.2301], ["N", 0.0, 0.8333, 0.2301], ["N", 1.0, 0.3333, 0.2301], ["H", 0.3333, 1.0, 0.2514], ["H", 0.1667, 0.1667, 0.2514], ["H", 0.3333, 0.5, 0.2514], ["H", 0.5, 0.8333, 0.2514], ["H", 0.6667, 0.6667, 0.2514], ["H", 0.6667, 0.1667, 0.2514], ["H", 0.8333, 0.5, 0.2514], ["H", 0.0, 0.8333, 0.2514], ["H", 1.0, 0.3333, 0.2514], ["O", 0.1384, 0.3369, 0.8864], ["O", 0.6207, 0.7745, 0.9646], ["O", 0.4235, 0.3195, 0.739], ["O", 0.2413, 0.5472, 0.653], ["Si", 0.2523, 0.4133, 0.8609], ["O", 0.4193, 0.5428, 0.7556], ["Si", 0.0979, 0.4067, 0.6438], ["Si", 0.7585, 0.2971, 0.7001], ["O", 0.4787, 0.3886, 0.7926], ["O", 0.4952, 0.4456, 0.9593], ["O", 0.3026, 0.695, 0.9637], ["O", 0.6938, 0.334, 0.6216], ["O", 0.414, 0.4978, 0.8722], ["O", 0.9584, 0.0352, 0.7124], ["Si", 0.7135, 0.8773, 0.8387], ["O", 0.032, 0.5769, 0.8258], ["Si", 0.1624, 0.1774, 0.6317], ["Si", 0.0297, 0.934, 0.7097], ["O", 0.4501, 0.0459, 0.687], ["O", 0.1487, 0.146, 0.6639], ["O", 0.1332, 0.3047, 0.9605], ["O", 0.6247, 0.3078, 0.7136], ["O", 0.9491, 0.3077, 0.8327], ["Si", 0.7911, 0.6205, 0.9056], ["Si", 0.6762, 0.1676, 0.9511], ["O", 0.8878, 0.9387, 0.7785], ["O", 0.6004, 0.7692, 0.8607], ["Si", 0.6734, 0.7765, 0.9336], ["La", 0.7647, 0.0261, 0.7462], ["Si", 0.8192, 0.7822, 0.7896], ["O", 0.6569, 0.9646, 0.6817], ["O", 0.9013, 0.4494, 0.7028], ["O", 0.5178, 0.5569, 0.6239], ["Si", 0.6822, 0.1971, 0.636], ["O", 0.4036, 0.3055, 0.6864], ["O", 0.7695, 0.7011, 0.9322], ["Si", 0.5762, 0.6529, 0.6987], ["O", 0.2906, 0.3095, 0.9217], ["O", 0.6617, 0.7111, 0.6697], ["La", 0.5869, 0.2721, 0.8096], ["Si", 0.1259, 0.5975, 0.8528], ["O", 0.5382, 0.0308, 0.9617], ["O", 0.3747, 0.1078, 0.7842], ["O", 0.0174, 0.4567, 0.6235], ["O", 0.0236, 0.532, 0.9629], ["O", 0.5057, 0.2816, 0.9168], ["O", 0.9869, 0.1885, 0.9205], ["O", 0.6177, 0.7566, 0.7262], ["La", 0.877, 0.2291, 0.8754], ["O", 0.7787, 0.7912, 0.8223], ["O", 0.5453, 0.6942, 0.912], ["O", 0.2961, 0.1686, 0.6212], ["O", 0.194, 0.8392, 0.6238], ["Si", 0.5539, 0.6953, 0.7579], ["O", 0.9607, 0.0028, 0.9624], ["La", 0.048, 0.1067, 0.8154], ["O", 0.0894, 0.454, 0.7882], ["Si", 0.0414, 0.5167, 0.7216], ["Si", 0.5197, 0.921, 0.7952], ["O", 0.7695, 0.9426, 0.9242], ["O", 0.014, 0.0519, 0.6198], ["O", 0.7673, 0.4672, 0.9127], ["Si", 0.5203, 0.3698, 0.7095], ["O", 0.8442, 0.0195, 0.8508], ["O", 0.0051, 0.877, 0.6783], ["O", 0.9547, 0.1939, 0.7736], ["Si", 0.5073, 0.9375, 0.6917], ["O", 0.0799, 0.3999, 0.7348], ["O", 0.3656, 0.8893, 0.8063], ["O", 0.9176, 0.7128, 0.7838], ["O", 0.7775, 0.194, 0.72], ["O", 0.1512, 0.7093, 0.9232], ["O", 0.2172, 0.3104, 0.767], ["O", 0.2346, 0.5439, 0.8489], ["O", 0.6673, 0.2802, 0.8702], ["O", 0.1546, 0.9671, 0.8161], ["O", 0.0312, 0.3, 0.6691], ["O", 0.1771, 0.6095, 0.7022], ["O", 0.6729, 0.6802, 0.7737], ["Si", 0.9618, 0.424, 0.8102], ["O", 0.951, 0.7168, 0.8952], ["Si", 0.3915, 0.3908, 0.7668], ["O", 0.8111, 0.383, 0.7977], ["O", 0.3427, 0.1688, 0.9611], ["Si", 0.2625, 0.954, 0.7964], ["La", 0.8603, 0.0136, 0.6626], ["O", 0.6931, 0.8361, 0.6238], ["Si", 0.892, 0.0678, 0.9426], ["O", 0.183, 0.7519, 0.8674], ["La", 0.1913, 0.2639, 0.7048], ["Si", 0.65, 0.3098, 0.9023], ["Si", 0.3024, 0.6374, 0.681], ["Si", 0.5534, 0.6374, 0.881], ["O", 0.705, 0.3102, 0.9655], ["O", 0.5193, 0.8033, 0.7736], ["O", 0.6203, 0.9252, 0.8202], ["O", 0.5956, 0.0676, 0.7786], ["Si", 0.0746, 0.68, 0.8936], ["O", 0.5294, 0.0618, 0.6266], ["O", 0.6802, 0.6021, 0.8817], ["O", 0.1665, 0.3258, 0.6222], ["O", 0.3868, 0.8002, 0.6739], ["O", 0.6963, 0.1996, 0.9179], ["O", 0.1814, 0.4912, 0.9258], ["Si", 0.0834, 0.3421, 0.7664], ["La", 0.2491, 0.9761, 0.66], ["Si", 0.1666, 0.6031, 0.9446], ["O", 0.0182, 0.5195, 0.8804], ["O", 0.7958, 0.6676, 0.6251], ["Si", 0.155, 0.331, 0.925], ["O", 0.1984, 0.0406, 0.715], ["O", 0.8097, 0.1378, 0.9617], ["Si", 0.4096, 0.3034, 0.9404], ["O", 0.03, 0.6112, 0.7461], ["O", 0.4932, 0.9174, 0.7254], ["O", 0.9745, 0.8093, 0.7328], ["O", 0.7201, 0.2421, 0.6684], ["O", 0.2216, 0.2979, 0.8376], ["La", 0.408, 0.0623, 0.737], ["O", 0.6122, 0.5368, 0.7095], ["Si", 0.0247, 0.7467, 0.7578], ["O", 0.4069, 0.5867, 0.6945], ["O", 0.7998, 0.1555, 0.6244], ["O", 0.1852, 0.8615, 0.7674], ["Si", 0.6649, 0.6832, 0.6356]]}, "definitions": "The barrier for holes is the channel's valence edge less the insulator's, and that for electrons is the insulator's conduction edge less the channel's. By our own rule, the glass's valence edge passes over one filled level for every 20 anions, which in oxides usually puts it 0.2 to 0.7 eV under the highest, and with nitrogen can put it further. Its conduction edge passes over up to as many empty levels that are spread over fewer than ten atoms.", "run_times": ["r²SCAN and HSE06 on the channel's crystal (4 atoms): 11 s on 16 vCPUs (Intel Xeon).", "melt, quench and vibrations of the glass with PET-MAD, 6 runs (116 atoms): 2,178 to 2,872 s each on 4 vCPUs (AMD EPYC).", "r²SCAN relaxation of the glass in the DFT code, 6 runs (116 atoms): 149 to 492 s each on 16 vCPUs (AMD EPYC).", "levels of the glass in the DFT code, once with HSE06 and twice with dielectric-dependent PBE0, 6 runs (116 atoms): 288 to 485 s each on 16 vCPUs (AMD EPYC, Intel Xeon).", "melt and quench of the insulator on the channel with PET-MAD, 10 runs (293 atoms): 665 to 2,904 s each on 16 vCPUs (AMD EPYC, Intel Xeon).", "r²SCAN relaxation of the stack in the DFT code, 10 runs (383 atoms): 423 to 1,124 s each on 16 vCPUs (Intel Xeon)."]}